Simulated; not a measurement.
{"formula": "VAuAl", "space_group": "P4/nmm", "property": "a calculation that gave no result", "of": {"calculation": "a Mössbauer calculation", "settings": {"element": "Au"}}, "method": {"name": "a Mössbauer calculation, for the crystal as relaxed in r²SCAN", "program": "dft"}, "caution": "The crystal's structure or ground state is in some doubt; see the notes after the results.", "structure": {"origin_choice": 2, "cell": {"a": 3.202, "c": 8.977}, "sites": [["V", "2c", 0.25, 0.25, 0.0625], ["Au", "2c", 0.25, 0.25, 0.3878], ["Al", "2c", 0.25, 0.25, 0.7635]], "relaxed_in": "r²SCAN", "starting_structure": "a calculated one from the Alexandria database"}, "ground_state": {"method": "r²SCAN", "program": "dft", "energy_above_hull_meV_per_atom": 67, "magnetic_order": "antiferromagnetic"}, "notes_on_the_results": {"notes": ["The electrons settled in another state when they were calculated again.", "The remaining notes are on the crystal's structure and ground state.", "The crystal lies 67 meV per atom above another structure of this formula, one from our own calculations in space group P6_3/mmc.", "Only some starts reach its moments, and DFT often gives such a metal moments that the real one lacks, so this one's may not be real.", "A further run with spin–orbit coupling ended with markedly other moments than the ground state's, which may or may not be the coupling's doing."]}, "run_times": {"this_calculation": ["r²SCAN single point with electric field gradients, 5 runs (6 atoms, spin-polarised, 800 eV cutoff): from 83 s (1,960 k-points) to 5.0 min (4,332 k-points) on 16 vCPUs (AMD EPYC), summing to 12 min."]}}